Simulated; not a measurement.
{"formula": "RbSb2", "space_group": "C2/m", "property": "point defect", "of": {"defect": "Ge on Sb's site", "site": ["Sb", "4i", 0.0968, 0, 0.6093]}, "method": {"name": "HSE06 supercell at one k-point, with the atoms held where r²SCAN+rVV10 left them after a search in PBEsol, and corrected for its size", "program": "VASP 6.6.1, with our DFT code for the band gap and the permittivities, and pydefect 0.10.1 for the correction"}, "notes": ["Only the nearest neighbours are listed, so longer bonds may be left out.", "The remaining notes are on the crystal's structure and ground state.", "Without spin–orbit coupling, a narrow gap in r²SCAN+rVV10 of a compound of Sb, Te, Hg or Tl can be too wide as well as too narrow."], "caution": "Some of these results are doubtful; see the notes after them.", "structure": {"cell": {"a": 13.911, "b": 4.166, "c": 8.592, "beta": 105.25}, "sites": [["Rb", "4i", 0.1637, 0, 0.1993], ["Sb", "4i", 0.0968, 0, 0.6093], ["Sb", "4i", 0.4331, 0, 0.1847]], "relaxed_in": "r²SCAN+rVV10", "starting_structure": "a calculated one from the Materials Project"}, "values": {"host_band_gap_eV": 0.88, "stable_charges": [0, -1], "transition_levels": [{"charges": "0/-1", "above_valence_band_eV": null, "below_conduction_band_eV": null}]}, "ground_state": {"method": "r²SCAN+rVV10", "program": "our DFT code", "energy_above_hull_meV_per_atom": 0, "magnetic_order": "none"}, "notes_on_the_results": {"notes": ["Charges from +1 to −1 were calculated, in a supercell of 48 atoms whose images lie 12.0 Å apart. There, at one mean-value k-point, away from Γ, VASP relaxed nine defect structures with PBEsol, and then, with r²SCAN+rVV10, the best at each charge that the defect held. A relaxation stops, often at its first step in the second functional, once it is predicted to gain under 4 meV more in the first or 8 meV in the second, and that gain is counted. One that runs out of steps may have up to 50 meV left. The size correction (after Kumagai and Oba) uses a static permittivity of 7.3 to 12.7 by axis. Of two sites it is on the one that is lowest at a charge of −1, by 0.50 eV in PBEsol. Its other charges were started only there, and on another site its levels may differ.", "VASP then ran HSE06 on three of the defect's structures and on the perfect cell, with the atoms held. Those are the states that were stable in r²SCAN or might become so, and the hybrid hasn't tested any other charge. The valence-band top is the perfect cell's highest level, moved by r²SCAN's step from its k-point to the true top, and the gap of 0.9 eV is HSE06's by our DFT code. These values leave out spin–orbit coupling, which narrows the ground state's gap by 0.05 eV.", "A carrier that is widely spread in r²SCAN isn't shown to be localised in the hybrid. In so small a cell its exchange with itself and the size correction then make its level too deep, so that isn't settled. In our tests such acceptors came out 0.15 to 0.35 eV deeper than measured.", "As the Fermi level rises through the gap, the defect's charge goes from 0 to −1. (0/−1) isn't settled, and came out 0.23 eV above the valence-band top and 0.65 eV below the conduction-band bottom. No positive state was found to be stable in the gap (though the crossing (+1/0) lies only 0.09 eV inside the valence band).", "Counting from the valence-band top, the study from r²SCAN+rVV10's energies, in the same gap, has (0/−1) at 0.13 eV.", "At a charge of −1, it has 3 Sb at 2.71 to 2.74 Å, where Sb had 3 Sb at 2.84 Å. At a charge of 0, with one unpaired electron and 58% of the atoms' spin on five Sb and one Ge, it has 3 Sb at 2.72 to 2.75 Å, where Sb had 3 Sb at 2.84 Å."], "on_the_method": {"known_error": "Only two deep acceptors' levels were checked, which were 0.06 and 0.13 eV deeper than measured."}}, "run_times": {"this_property": ["Our DFT code, r²SCAN single point, 2 runs (6 atoms): 6 s (36 k-points) and 29 s (200 k-points) on 4 vCPUs.", "Our DFT code, r²SCAN single point with band energies (6 atoms, 120 k-points, bands at 168 k-points): 10 s on 16 vCPUs (AMD EPYC).", "Our DFT code, r²SCAN single point with band energies (6 atoms, 120 k-points, bands at 35 k-points): 13 s on 4 vCPUs (AMD EPYC).", "Our DFT code, HSE06 single point with band energies (6 atoms, 80 k-points, bands at 4 k-points): 2.6 min on 16 vCPUs (AMD EPYC).", "Our DFT code, r²SCAN single point with band energies (6 atoms, 96 k-points, bands at 4 k-points): 10 s on 4 vCPUs (AMD EPYC).", "Our DFT code, r²SCAN DFPT Γ-point phonons, permittivity and Born charges with their ground state (6 atoms, 120 k-points, 605-point k-mesh for the density and further k-points of its own for the field's response): 52 s on 16 vCPUs (AMD EPYC).", "pydefect, finite-size charge corrections, 11 runs: 2 to 3 s each on 4 vCPUs (AMD EPYC), summing to 24 s.", "Its runs, timed or not, include those on the perfect crystal, and the semilocal search for the defect's structures."]}}